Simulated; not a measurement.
{"formula": "GaAl3Sb4", "space_group": "P-43m", "property": "point defect", "of": {"defect": "Sb on Ga's site"}, "method": {"name": "HSE06 supercell at one k-point, with the atoms held where r²SCAN+rVV10 left them after a search in PBEsol, and corrected for its size", "program": "VASP 6.6.1, with our DFT code for the band gap and the permittivities, and pydefect 0.10.1 for the correction", "known_error": "This sort of defect wasn't checked systematically, but donors' levels deeper than 0.1 eV were 0.3 eV from measured ones on average, and anion vacancies' 0.5 eV."}, "notes": ["Charges from +2 to 0 were calculated, in a supercell of 48 atoms whose images lie 10.6 Å apart. There, at one mean-value k-point, away from Γ, VASP relaxed seven defect structures with PBEsol, and then, with r²SCAN+rVV10, the best at each charge that the defect held. A relaxation stops, often at its first step in the second functional, once it is predicted to gain under 4 meV more in the first or 8 meV in the second, and that gain is counted. One that runs out of steps may have up to 50 meV left. The size correction (after Kumagai and Oba) uses a static permittivity of 12.5.", "Only the nearest neighbours are listed, so longer bonds may be left out.", "The remaining notes are on the crystal's structure and ground state.", "Without spin–orbit coupling, a narrow gap in r²SCAN+rVV10 of a compound of Sb, Te, Hg or Tl can be too wide as well as too narrow.", "With spin–orbit coupling a gap in r²SCAN+rVV10 is usually too narrow, so it needn't be nearer the real one than the gap without."], "caution": "Some of these results are doubtful; see the notes after them.", "structure": {"cell": {"a": 6.146}, "sites": [["Ga", "1a", 0, 0, 0], ["Al", "3c", 0, 0.5, 0.5], ["Sb", "4e", 0.2494, 0.2494, 0.2494]], "relaxed_in": "r²SCAN+rVV10", "starting_structure": "an ordered model of a disordered alloy, made by putting other elements into a structure from the Materials Project or the Crystallography Open Database and relaxing it with the learned potential PET-OMat"}, "values": {"host_band_gap_eV": 1.12, "stable_charges": [2, 1, 0], "further_charges_may_be_stable": true, "transition_levels": [{"charges": "+2/+1", "above_valence_band_eV": 0.49, "below_conduction_band_eV": 0.63}, {"charges": "+1/0", "above_valence_band_eV": 0.86, "below_conduction_band_eV": 0.27}]}, "ground_state": {"method": "r²SCAN+rVV10", "program": "our DFT code", "energy_above_hull_meV_per_atom": 2, "magnetic_order": "none"}, "notes_on_the_results": {"notes": ["VASP then ran HSE06 on three of the defect's structures and on the perfect cell, with the atoms held. Those are the states that were stable in r²SCAN or might become so, and the hybrid hasn't tested any other charge. The valence-band top is the perfect cell's highest level, moved by r²SCAN's step from its k-point to the true top, and the gap of 1.1 eV is HSE06's by our DFT code. These values leave out spin–orbit coupling, which narrows the ground state's gap by 0.21 eV.", "As the Fermi level rises through the gap, the defect's charge goes from +2 to +1, then 0. (+2/+1) lies 0.49 eV above the valence-band top and 0.63 eV below the conduction-band bottom. (+1/0) lies 0.86 eV above the valence-band top and 0.27 eV below the conduction-band bottom. No negative state was found to be stable in the gap.", "Counting from the valence-band top, the study from r²SCAN+rVV10's energies, in the same gap, has (+2/+1) at 0.38 eV; (+1/0) at 0.76 eV.", "At a charge of +2, it has 4 Sb at 2.84 Å, where Ga had 4 Sb at 2.65 Å. At a charge of +1, with one unpaired electron and 75% of the atoms' spin on five Sb, it has 4 Sb at 2.89 Å, where Ga had 4 Sb at 2.65 Å. At a charge of 0, it has 4 Sb at 2.94 Å, where Ga had 4 Sb at 2.65 Å.", "No run was made at a negative charge, since the search stops where PBEsol shows no level of the defect's own for more electrons, so such a state isn't ruled out."]}, "run_times": {"this_property": ["Our DFT code, r²SCAN single point, 2 runs (8 atoms): 5 s (54 k-points) and 8 s (256 k-points) on 4 vCPUs (AMD EPYC).", "Our DFT code, r²SCAN single point with band energies, 3 runs (8 atoms, 5×5×5 k-mesh): from 6 s (bands at 4 k-points) to 11 s (bands at 36 k-points) on 4 vCPUs (AMD EPYC), summing to 23 s.", "Our DFT code, HSE06 single point (8 atoms, 54 k-points): 17 s on 16 vCPUs (AMD EPYC).", "Our DFT code, r²SCAN DFPT Γ-point phonons, permittivity and Born charges with their ground state (8 atoms, 5×5×5 k-mesh, 7×7×7 k-mesh for the density and further k-points of its own for the field's response): 27 s on 16 vCPUs (AMD EPYC).", "pydefect, finite-size charge corrections, 7 runs: 2 to 3 s each on 4 vCPUs (AMD EPYC), summing to 17 s.", "Its runs, timed or not, include those on the perfect crystal, and the semilocal search for the defect's structures."]}}